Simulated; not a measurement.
{"property": "how strain changes a hop's barrier", "host": "fcc Al", "formula": "Al", "defect": "an interstitial O", "symbol": "O_i", "method": "Plane-wave PAW DFT, in a supercell of 108 sites with 6×6×6 k-points, Methfessel–Paxton smearing of 0.2 eV and the defect's own symmetry, at 0 K and without vibrations, dispersion or spin–orbit coupling. The starts are the lowest form and the highest saddle of the lowest path for long-range travel that a search with elastic bands had found in r²SCAN, without strain and with an older build. PBEsol relaxed the atoms to 0.005 eV/Å without strain, and to 0.01 at each strain of the series. The saddle, to twice those forces, came from a minimum-mode search on 2×2×2 k-points that tested its curvature and order once but not its ends, and was mostly followed by relaxations across that mode and our own Newton steps along it. r²SCAN and RPBE each moved the atoms again, without strain. Each method has its own lattice and elastic constants, and its cutoff's middle is 510 eV in PBEsol, 570 eV in r²SCAN and 510 eV in RPBE. Each relaxed cell was searched for lower electronic states of that symmetry. A strained one starts from the unstrained structure and magnetic order, so another form may come lower under strain. Dipoles come from the stress less the perfect supercell's, averaged over the defect's own symmetry.", "known_error": "This kind missed its check against measurements. The main methods missed five measured migration volumes, all small and four of them in metals, by 93% of their mean size on average, and one in its sign. PBEsol came within 15% on average of ten activation volumes of diffusion in Cu, Ag, Au and Al, but those are mostly the vacancy's formation. Five interstitials' anisotropies at rest in bcc metals came within 4% on average, though four were measured only as one range. No compound or saddle's anisotropy was checked. The k-mesh suits the barrier and the migration volume, in which its error mostly cancels, but is coarse for each state's own relaxation volume and dipole. ", "definitions": "Strain and stress are positive in tension. The conventional cell's a lies along x and its b in the plane of x and y, and tensors are listed as xx, yy, zz, yz, xz and xy. The elastic dipole is minus the formation energy's slope in the strain, with the atoms' chemical potentials fixed. The relaxation volume is that energy's slope in the pressure, where 1 Å³ is 6.24 meV/GPa. It's the crystal's change of volume at a fixed number of sites. An atom's listed neighbours are only its nearest, and may leave out bonds that are over about a tenth longer. The barrier is the saddle's energy over the lowest form's, which needn't lie beside it, and leaves out the defect's formation. The migration dipole is the saddle's less the mean over the lowest form's orientations, and a positive migration volume means that pressure raises the barrier. Under biaxial strain the crystal is a film on the named plane with a free face, and under uniaxial stress a bar along the named direction with free sides, both by linear elasticity. Slopes are for the printed orientation under each equivalent plane or direction. The series takes at each sign the one that lowers the energy most, as if the defect could turn, and does so for the form and the saddle separately, so it gives the easiest copy of this hop, which needn't be enough for long-range travel. The barrier's slopes hold only while a strain splits the lowest form's orientations by less than kT.", "notes": [], "host_crystal": {"space_group": "Fm-3m", "a_b_c_Å": {"PBEsol": [4.014, 4.014, 4.014], "r²SCAN": [3.994, 3.994, 3.994], "RPBE": [4.065, 4.065, 4.065]}, "volume_per_atom_Å3": {"PBEsol": 16.17, "r²SCAN": 15.93, "RPBE": 16.8}, "bulk_modulus_GPa": {"PBEsol": 82, "r²SCAN": 92, "RPBE": 76}, "elastic_constants_in_PBEsol_GPa": {"C11": 119, "C12": 64, "C44": 36}}, "lowest_form": {"structure_in_PBEsol": {"point_group_within_0.04_Å": "-43m", "in_words": "One O lies between the sites, with 4 Al at 1.88 Å.", "nearest_atoms_Å": ["O 0.00 0.00 0.00", "Al -1.09 1.09 1.09", "Al -1.09 -1.09 -1.09", "Al 1.09 1.09 -1.09", "Al 1.09 -1.09 1.09"]}, "Bader_charges_and_volumes_in_PBEsol": "O -1.92 e and 12.8 Å³", "elastic_dipole_eV": {"PBEsol": [4.4, 4.4, 4.4, 0.0, 0.0, 0.0], "r²SCAN": [5.4, 5.4, 5.4, 0.0, 0.0, 0.0], "RPBE": [4.3, 4.3, 4.3, 0.0, 0.0, 0.0]}, "relaxation_volume_Å3": {"PBEsol": 8.6, "r²SCAN": 9.5, "RPBE": 9.2}}, "saddle": {"structure_in_PBEsol": {"point_group_within_0.04_Å": "mm2", "in_words": "One O lies between the sites, with 2 Al at 1.82 Å and 2 Al at 2.09 Å. The host's other largest moves are Al by 0.30 Å and Al by 0.30 Å.", "nearest_atoms_Å": ["O 0.00 0.00 0.00", "Al 0.00 0.69 1.68", "Al 0.00 -1.68 -0.69", "Al -1.89 0.63 -0.63", "Al 1.89 0.63 -0.63"]}, "Bader_charges_and_volumes_in_PBEsol": "O -1.94 e and 13.3 Å³", "elastic_dipole_eV": {"PBEsol": [3.2, 6.7, 6.7, -0.5, 0.0, 0.0], "r²SCAN": [3.6, 8.0, 8.0, -0.6, 0.0, 0.0], "RPBE": [3.4, 6.6, 6.6, -0.7, 0.0, 0.0]}, "relaxation_volume_Å3": {"PBEsol": 10.7, "r²SCAN": 11.5, "RPBE": 11.8}}, "hop": {"largest_moves_between_its_ends": "O by (-2.0, 0.0, 0.0) Å", "barrier_eV": {"PBEsol": 1.04, "r²SCAN": 1.24, "RPBE": 1.01}, "migration_dipole_eV": {"PBEsol": [-1.2, 2.2, 2.2, -0.5, 0.0, 0.0], "r²SCAN": [-1.9, 2.6, 2.6, -0.6, 0.0, 0.0], "RPBE": [-1.0, 2.3, 2.3, -0.7, 0.0, 0.0]}, "migration_volume_Å3": {"PBEsol": 2.1, "r²SCAN": 2.0, "RPBE": 2.6}, "slopes_of_the_barrier": {"meV_per_%_of_biaxial_strain": {"(1 1 1), (1 -1 -1)": {"PBEsol": -18, "r²SCAN": -21, "RPBE": -22}, "(1 1 -1), (1 -1 1)": {"PBEsol": -6, "r²SCAN": -6, "RPBE": -4}}, "meV_per_%_of_strain_under_uniaxial_stress": {"[1 0 0]": {"PBEsol": 28, "r²SCAN": 36, "RPBE": 26}, "[0 1 0], [0 0 1]": {"PBEsol": -19, "r²SCAN": -24, "RPBE": -18}}}, "classical_rates_with_an_assumed_prefactor_of_1e13_per_s": {"at_400_°C": {"log10_of_hops_per_s": {"PBEsol": 5.2, "r²SCAN": 3.7, "RPBE": 5.4}, "factor_at_1_GPa_of_pressure": {"PBEsol": 0.8, "r²SCAN": 0.81, "RPBE": 0.76}, "range_of_the_methods_in_decades": 1.7}}}, "agreement_of_the_methods": "Each of the defect's volumes and slopes has 3 methods. Of the 6 that aren't close to zero, they agree on every sign, and their range is a median 20% of the largest size.", "series_in_PBEsol": {"hydrostatic_pressure": {"volume_change_%": [-1.5, 0.0, 1.5], "pressure_GPa": [1.28, 0.0, -1.19], "lowest_form": {"mean_distance_from_O_to_its_4_nearest_Al_Å": [1.876, 1.883, 1.89]}, "saddle": {"mean_distance_from_O_to_its_2_nearest_Al_Å": [1.817, 1.822, 1.826]}, "barrier_eV": [1.056, 1.041, 1.024]}, "biaxial_strain_on_(1 1 1)_unless_another_is_named": {"strain_%": [-2.0, -1.0, 0.0, 1.0, 2.0], "stress_GPa": [-3.16, -1.48, 0.0, 1.28, 2.36], "volume_change_per_unit_strain": 1.12, "lowest_form": {"mean_distance_from_O_to_its_4_nearest_Al_Å": [1.874, 1.878, 1.883, 1.888, 1.892]}, "saddle": {"plane": ["(1 1 -1)", "(1 1 -1)", null, "(1 1 1)", "(1 1 1)"], "mean_distance_from_O_to_its_2_nearest_Al_Å": [1.812, 1.816, 1.822, 1.824, 1.826]}, "barrier_eV": [1.042, 1.043, 1.041, 1.015, 0.976]}, "uniaxial_stress_along_[1 0 0]_unless_another_is_named": {"strain_%": [-1.0, 0.0, 1.0], "stress_GPa": [-0.74, 0.0, 0.73], "volume_change_per_unit_strain": 0.3, "lowest_form": {"mean_distance_from_O_to_its_4_nearest_Al_Å": [1.881, 1.883, 1.884]}, "saddle": {"direction": ["[1 0 0]", null, "[0 1 0]"], "mean_distance_from_O_to_its_2_nearest_Al_Å": [1.824, 1.822, 1.824]}, "barrier_eV": [1.012, 1.041, 1.02]}}, "run_times": ["PBEsol relaxation and search for lower states of the perfect supercell, in the DFT code (108 atoms): 44 s on 16 vCPUs (AMD EPYC).", "PBEsol relaxation and search for lower states, in the DFT code (109 atoms): 122 s on 16 vCPUs (AMD EPYC).", "PBEsol relaxations and searches for lower states under strain of the perfect supercell, in the DFT code, 5 runs (108 atoms): 124 to 353 s each on 16 vCPUs (AMD EPYC).", "PBEsol relaxations and searches for lower states under strain, in the DFT code, 2 runs (109 atoms): 246 to 346 s each on 16 vCPUs (AMD EPYC).", "PBEsol relaxations and searches for lower states under strain, in the DFT code, in which at least one calculation stopped for want of memory (109 atoms): 277 s on 16 vCPUs (AMD EPYC).", "PBEsol relaxations and searches for lower states under strain, in the DFT code (109 atoms): 600 s on 32 vCPUs (AMD EPYC).", "PBEsol saddle search, in the DFT code (109 atoms): 216 s on 16 vCPUs (AMD EPYC).", "PBEsol saddle search and search for lower states, in the DFT code, in which at least one calculation stopped for want of memory (109 atoms): 302 s on 16 vCPUs (AMD EPYC).", "PBEsol saddle search and search for lower states, in the DFT code (109 atoms): 287 s on 32 vCPUs (AMD EPYC).", "PBEsol saddle searches and searches for lower states under strain, in the DFT code, in which at least one calculation stopped for want of memory, 3 runs (109 atoms): 258 to 467 s each on 16 vCPUs (AMD EPYC, Intel Xeon).", "PBEsol saddle searches and searches for lower states under strain, in the DFT code, 3 runs (109 atoms): 544 to 992 s each on 32 vCPUs (AMD EPYC).", "PBEsol saddle searches and searches for lower states under strain, in the DFT code, in which at least one calculation stopped for want of memory, 2 runs (109 atoms): 366 to 655 s each on 32 vCPUs (AMD EPYC).", "r²SCAN relaxation and search for lower states of the perfect supercell, in the DFT code (108 atoms): 62 s on 16 vCPUs (AMD EPYC).", "r²SCAN relaxation and search for lower states, in the DFT code (109 atoms): 209 s on 16 vCPUs (AMD EPYC).", "r²SCAN saddle search and search for lower states, in the DFT code, in which at least one calculation stopped for want of memory (109 atoms): 292 s on 16 vCPUs (AMD EPYC).", "r²SCAN saddle search and search for lower states, in the DFT code (109 atoms): 398 s on 32 vCPUs (AMD EPYC).", "RPBE relaxation and search for lower states of the perfect supercell, in the DFT code (108 atoms): 35 s on 16 vCPUs (AMD EPYC).", "RPBE relaxation and search for lower states, in the DFT code (109 atoms): 127 s on 16 vCPUs (AMD EPYC).", "RPBE saddle search and search for lower states, in the DFT code, in which at least one calculation stopped for want of memory (109 atoms): 276 s on 16 vCPUs (AMD EPYC).", "RPBE saddle search and search for lower states, in the DFT code (109 atoms): 411 s on 32 vCPUs (Intel Xeon)."]}